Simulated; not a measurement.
{"formula": "Y10IrSb5", "space_group": "Pmc2_1", "property": "Mössbauer parameters", "of": {"nucleus": "193Ir"}, "method": {"name": "r²SCAN+rVV10", "program": "dft", "known_error": "These runs use the DFT code's usual PAW data, as the ground state did."}, "notes": ["The hyperfine field rests on the calculated magnetic order, leaves out its orbital and dipolar parts, which can be as large, and isn't given as a value. It has hardly been tested at this nucleus, and may be several times off.", "Spin–orbit coupling is left out, which can move the gradients at and beside Ir and Sb. In our tests it moved some heavy elements' by next to nothing, and Bi's in Bi₂Se₃ by over half.", "The gradients are those of the magnetic state, whose order, uneven filling of the orbitals or slight distortion can give a site a gradient or an asymmetry that the structure's symmetry forbids.", "Where the asymmetry is near 1, the signs and Vzz's axis say little.", "The remaining notes are on the crystal's structure and ground state.", "r²SCAN+rVV10 can give a metal moments that are too large, or that the real one lacks, and can choose the wrong order."], "structure": {"cell": {"a": 9.175, "b": 7.974, "c": 12.021}, "sites": [["Y", "2a", 0, 0.0881, -0.0017], ["Y", "2a", 0, 0.1995, 0.287], ["Y", "2a", 0, 0.3802, 0.5907], ["Y", "2b", 0.5, 0.0948, 0], ["Y", "2b", 0.5, 0.2715, 0.2842], ["Y", "2b", 0.5, 0.423, 0.5622], ["Y", "4c", 0.1867, 0.4338, 0.8557], ["Y", "4c", 0.2814, 0.0679, 0.7192], ["Ir", "2a", 0, 0.1721, 0.7759], ["Sb", "2b", 0.5, 0.3412, 0.8114], ["Sb", "4c", 0.2425, 0.3169, 0.1151], ["Sb", "4c", 0.259, 0.1848, 0.4591]], "relaxed_in": "r²SCAN+rVV10", "starting_structure": "a guess, made by putting other elements into another crystal's structure, and relaxing or resizing it with learned potentials"}, "values": {"sites": {"Ir": {"isomer_shift_mm_per_s": 2.88, "quadrupole_splitting_mm_per_s": 1.29, "Vzz_1e21_V_per_m2": 7.3, "asymmetry": 0.97, "contact_hyperfine_field_T": null}}}, "ground_state": {"method": "r²SCAN+rVV10", "program": "dft", "energy_above_hull_meV_per_atom": 9, "magnetic_order": "ferromagnetic"}, "notes_on_the_results": {"notes": ["The parameters are for atoms at rest. Velocities are for the γ ray of 73 keV. The splitting has the sign of eQVzz, for the ground level's tabulated quadrupole moment Q of +751 mb (Stone, IAEA, INDC(NDS)-0833, 2021).", "At Ir the asymmetry is so near 1 that the quadrupole splitting and Vzz have no sign.", "At Ir the calculation gives a contact hyperfine field of −11.1 T, counted as positive along the crystal's net spin moment.", "By Löwdin's projections in the DFT code, Ir's d orbitals hold 8.01 electrons, and dxy + dx²−y² − (dxz + dyz)/2 − dz² is −0.01, with z along the axis of Vzz. These counts move charge from anions to cations, so they compare only between sites with like neighbours, and to about 0.03 electron. A positive imbalance makes Vzz more positive, but uneven p orbitals, which aren't counted, often outweigh it.", "The isomer shift is against Ir metal, from the density at the nucleus by a straight line that is fitted to the measured shifts of 7 sites. So few sites make the known error itself unsure, and five of them are complex ions, which we calculated in salts of our own choice."]}, "run_times": {"this_property": ["r²SCAN+rVV10 single point with electric field gradients (32 atoms, 120 k-points, spin-polarised): 12 min on 16 vCPUs (Intel Xeon).", "r²SCAN+rVV10 single point with electric field gradients on a coarser k-mesh as a check (32 atoms, 72 k-points, spin-polarised): 7.7 min on 16 vCPUs (Intel Xeon).", "r²SCAN+rVV10 single point (32 atoms, 96 k-points, spin-polarised): 10 min on 16 vCPUs (Intel Xeon).", "Together these used 8.1 vCPU-hours."]}}